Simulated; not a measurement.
{"reaction": "[RuO(OH)₄] + C₂H₄O₂ ⇌ [RuO₂(C₂H₃O₂)(OH)(H₂O)] + H₂O", "what": "Exchange of hydroxide, oxide or water for C₂H₄O₂, to give Ru(VI) with 1 × acetate, at a net charge of 0", "ligand": {"name": "acetate", "as_a_neutral_molecule": "C₂H₄O₂", "SMILES_without_its_movable_protons,_and_with_its_donors_numbered": "[O-:1]C(C)=[O:2]"}, "about": "An equilibrium in water at 25 °C and infinite dilution, of the sort that decides what wet etches, cleans and polishes dissolve and keep in solution. A complex here has one central atom, and is given in its lowest form found, with whatever number of bound waters that has. Ions and ligands are crossed to fill series, so many of these species would really precipitate, polymerise or react further, or form too slowly to be seen, and none of that is considered.", "series": ["Exchange of hydroxide, oxide or water for C₂H₄O₂, to give M(VI) with 1 × acetate, at a net charge of 0", "Exchange of hydroxide, oxide or water for L, with a charge of 0, to give Ru(VI) with 1 × L, at a net charge of 0", "Exchange of hydroxide, oxide or water for C₂H₄O₂, to give Ru(VI) with n × acetate, at a net charge of 0", "Exchange of hydroxide, oxide or water for C₂H₄O₂, to give Ru(VI) with 1 × acetate, at a net charge of q"], "method": {"solvent": "There are two models of the water, both inside a continuum. The fuller one gives each solute 12 explicit outer waters, beyond any that are bound to its centre. The other has no outer waters. The continuum has no hydrogen bonds, and hydrates small or highly charged ions too weakly, so without outer waters a reaction that neutralises charge is often too favourable by many powers of ten.", "structures": "The learned potential OrbMol-v2, with a cheap continuum and corrections from DFT, searched the number of bound waters, the donors, the protons' places, the shape and the conformation. The lowest forms were then relaxed in B3LYP-D4 by PySCF, in C-PCM water with SMD's radii, with def2-SVP on H to F, def2-TZVP on heavier atoms (less the main groups' f functions), and diffuse functions on N, chalcogens and halogens. They were ranked by their free energy in ωB97M-V, the main method, less 8 kJ/mol for each bound water, which is our estimate of its gain from outer waters. The lowest was given outer waters, as were any close second and any likely form with one or two more bound waters, which may last only among outer ones. The lowest of those was then taken, by that method and the potential's vibrations, or by DFT's own where those were in doubt. It's used in every method. The model with no outer waters uses the form from which that cluster was begun, which needn't be its own lowest. Except under its clusters, a species is described below as it is with no outer waters.", "outer_waters": "The learned potential searched about 250 arrangements of the outer waters on that form, and B3LYP-D4 relaxed the whole of the likeliest cluster in which the solute keeps its protons and ligands. Its vibrations are from one-sided differences of DFT's forces, less the potential's estimate of their anharmonic error. A solute X has the chemical potential of X(H₂O)₁₂, less that of (H₂O)₁₂ at a twelfth of the liquid's concentration. One minimum so stands for the liquid's many arrangements. Bound waters may come off as it relaxes, which leaves more than 12 outer ones, and those further ones are subtracted at water's own chemical potential. The solute's conformation isn't searched again among the waters, so it may keep an inner hydrogen bond that they would really open. A free ligand, or an ion with only water's ligands, usually has the mean of two or three independent searches. Any CCSD(T) value with outer waters is ωB97M-V's, plus what CCSD(T) changes in the reaction without them, in which each proton is for this counted as H₃O⁺ less H₂O. There is none if a species has another form among the waters.", "free_energies": "All methods share the terms for nuclear motion: a rigid rotor with B3LYP-D4's unscaled harmonic vibrations, from differences of its forces, with Grimme's free-rotor entropy for modes under about 100 cm⁻¹. Small imaginary wavenumbers, which waters' nearly free turns often give, count as real. The terms include the spin's multiplicity and the symmetry number, which for a complex and its clusters is that of its donors on the nearest ideal polyhedron, halved if it's chiral and its ligand isn't. A linear complex has the whole molecule's, if that is larger. Other forms, conformers and orbital degeneracy aren't counted. Solutes are at 1 mol/L, and water is the pure liquid.", "stand_ins": "So it searched again, with a closed-shell element standing in for the centre, for the outer waters of [RuO(OH)₄], and for the outer waters of [RuO₂(C₂H₃O₂)(OH)(H₂O)]. DFT relaxed both results with the real element, and the second was taken if it was clearly lower or a new form.", "energies": "Final energies are single points by PySCF, in the def2-TZVPD basis with density fitting, in SMD's continuum of water at 25 °C, with SMD18's radii for Br and I and at least 2 Å for each metal. Elements past Kr have def2's scalar-relativistic core potentials, and there is no other relativity, no spin–orbit coupling and no counterpoise correction. The second continuum is C-PCM, with 1.2 times the van der Waals radii (1.32 Å for H, and at least 2.4 Å for metals) and no surface tensions. The values in a vacuum are on the same structures. There most ions with two or more negative charges don't bind their last electrons, which only the basis holds in. Open shells are unrestricted. Several fillings of the centre's open shell were tried where its levels lie close.", "water": "With outer waters, a water molecule's chemical potential is the step from (H₂O)₁₂ to (H₂O)₁₃, by the means of about 16 searches of each. Without them, it's that of one molecule in the continuum, at 55.34 mol/L.", "properties": "Charges, spins and Wiberg's bond orders are of ωB97M-V's orbitals in SMD, in intrinsic atomic orbitals that are built on the free atoms' Hartree–Fock orbitals. The frontier levels are that calculation's too, where the lowest empty one is often a diffuse state, and the dipole is about the centre of mass.", "tests": "Of 464 species that were searched again with twice the starts, 13 came out over 14 kJ/mol lower with outer waters, which is 2.5 powers of ten in a constant, and 13 as much higher. The largest fall was 25 kJ/mol. Of 925 searches of outer waters on ions that had several, 1 ended over 25 kJ/mol above their middle one, or the lower of two. Such a stray is left out, but wouldn't be noticed in a complex with a ligand, which nearly always has only one. In 189 reactions with no outer waters, ωB97M-V/def2-QZVPPD was 2.9 kJ/mol from the main method on average (4.2% of their free energies' mean size). In 189 reactions with no outer waters, ωB97M-V by Psi4 was 0.9 kJ/mol from the main method on average (1.3% of their free energies' mean size).", "runs": "The runs below include those on rival forms, whose warnings needn't apply to the forms that are used."}, "doubts": ["Some of these results are doubtful; see the notes after them."], "results": [{"model": "with 12 outer waters", "equation": "[RuO(OH)₄] + C₂H₄O₂ ⇌ [RuO₂(C₂H₃O₂)(OH)(H₂O)] + H₂O", "known_error": "We found too few measured constants of this sort to check it. As a rough guide, this is the check of our binding constants. Against 553 binding constants that were measured, or follow from measured constants, ωB97M-V's values with 12 outer waters were 2.5 powers of ten off on average (50% of their mean size), with a mean error of +1.8.", "scatter": "Independent searches of one solute's outer waters scatter by about 6 kJ/mol, which here is a standard deviation of about 1.3 in the value.", "log₁₀ K of exchange": {"ωB97M-V": 3.8, "PBE0-D3(BJ)": 4.7, "r²SCAN-D4": 3.7}, "agreement": "The 3 methods agree in sign, and span 1.0, or 26% of ωB97M-V's value. They share the structures and the model of the water, whose errors aren't in that spread."}, {"model": "with no outer waters", "equation": "[RuO(OH)₄] + C₂H₄O₂ ⇌ [RuO₂(C₂H₃O₂)(OH)(H₂O)] + H₂O", "known_error": "We found too few measured constants of this sort to check it. As a rough guide, this is the check of our binding constants. Against 553 binding constants that were measured, or follow from measured constants, ωB97M-V's values with no outer waters were 9.3 powers of ten off on average (185% of their mean size), with a mean error of +9.3.", "log₁₀ K of exchange": {"ωB97M-V": -3.6, "PBE0-D3(BJ)": -2.1, "r²SCAN-D4": -3.0, "LC-ωPBE-D3(BJ)": -1.6}, "agreement": "The 4 methods agree in sign, and span 2.0, or 56% of ωB97M-V's value. They share the structures and the model of the water, whose errors aren't in that spread.", "in_another_continuum": {"ωB97M-V in C-PCM": -4.6}}], "free_energy's_parts_kJ_per_mol": {"ωB97M-V energy in a vacuum": 58.1, "ωB97M-V SMD solvation": -37.0, "B3LYP-D4 nuclear motion, with spin and symmetry": -0.8, "total with no outer waters": 20.3, "ωB97M-V change to the model with outer waters": -41.9, "total with 12 outer waters": -21.6}, "species": [{"species": "[RuO(OH)₄]", "spin": "singlet", "spins_tried": ["triplet", "singlet"], "coordination_number": 5, "shape": "distorted square pyramidal", "bonds_to_the_centre": [{"donor": "O", "B3LYP-D4_lengths_Å": [1.636], "ωB97M-V_bond_orders": [1.68]}, {"donor": "OH", "B3LYP-D4_lengths_Å": [1.892, 1.893, 1.893, 1.893], "ωB97M-V_bond_orders": [0.7, 0.7, 0.7, 0.7]}], "ωB97M-V_charges_e": {"Ru": 1.88, "OH, on average": -0.37, "O": -0.41}, "most_positive_proton": {"on": "O", "ωB97M-V_charge_e": 0.408, "B3LYP-D4_bond_length_Å": 0.976}, "ωB97M-V_levels_eV": {"highest filled": -11.274, "lowest empty": -1.442}, "ωB97M-V_dipole_D": 0.6, "ωB97M-V_SMD_solvation_energy_kJ_per_mol": -49.8, "B3LYP-D4_zero_point_energy_kJ_per_mol": 158.2, "symmetry_number": 4, "searched": {"relaxations by the learned potential": 660, "constitutions ranked by DFT": 39, "forms that DFT began to relax": 20}, "other_forms": [{"form": "[RuO₂(OH)₂(H₂O)]", "spin": "triplet", "shape": "trigonal bipyramidal", "donors": {"O": 2, "OH": 2, "H₂O": 1}, "free_energy_above_it_with_no_outer_waters_kJ_per_mol": {"ωB97M-V": 28.6, "PBE0-D3(BJ)": 22.5, "r²SCAN-D4": 25.8, "LC-ωPBE-D3(BJ)": 19.2}}], "forms_compared_with_outer_waters": {"about": "Each is from its own search, and as DFT left it. Their free energies are by ωB97M-V and the learned potential's vibrations, and are unsure by about 10 kJ/mol. ", "forms": [{"form": "[RuO(OH)₄]", "spin": "singlet", "shape": "square pyramidal", "donors": {"OH": 4, "O": 1}, "free_energy_kJ_per_mol": 0}, {"form": "[RuO₂(OH)₂(H₂O)]", "spin": "triplet", "shape": "trigonal bipyramidal", "donors": {"O": 2, "OH": 2, "H₂O": 1}, "free_energy_kJ_per_mol": 9}]}, "its_clusters_with_outer_waters": [{"hydrogen_bonds_given_to_the_outer_waters": 3, "hydrogen_bonds_taken_from_them": 4, "ωB97M-V_charge_on_them_e": 0.06, "B3LYP-D4_bonds_to_the_centre_Å": {"O": [1.637], "OH": [1.889, 1.89, 1.891, 1.909]}, "ωB97M-V_chemical_potential_less_that_with_no_outer_waters_kJ_per_mol": 18.0}, {"hydrogen_bonds_given_to_the_outer_waters": 4, "hydrogen_bonds_taken_from_them": 5, "ωB97M-V_charge_on_them_e": 0.05, "B3LYP-D4_bonds_to_the_centre_Å": {"O": [1.636], "OH": [1.89, 1.891, 1.895, 1.902]}, "ωB97M-V_chemical_potential_less_that_with_no_outer_waters_kJ_per_mol": 11.6}, {"hydrogen_bonds_given_to_the_outer_waters": 3, "hydrogen_bonds_taken_from_them": 5, "ωB97M-V_charge_on_them_e": 0.02, "B3LYP-D4_bonds_to_the_centre_Å": {"O": [1.636], "OH": [1.887, 1.889, 1.899, 1.905]}, "ωB97M-V_chemical_potential_less_that_with_no_outer_waters_kJ_per_mol": 22.0}]}, {"species": "C₂H₄O₂", "spin": "singlet", "the_ligands'_movable_protons_are_on": {"carboxyl O": 1}, "most_positive_proton": {"on": "O", "ωB97M-V_charge_e": 0.427, "B3LYP-D4_bond_length_Å": 0.976}, "ωB97M-V_most_negative_donor's_charge_e": -0.61, "ωB97M-V_levels_eV": {"highest filled": -10.77, "lowest empty": 0.988}, "ωB97M-V_dipole_D": 2.73, "ωB97M-V_SMD_solvation_energy_kJ_per_mol": -27.4, "B3LYP-D4_zero_point_energy_kJ_per_mol": 159.4, "symmetry_number": 1, "searched": {"relaxations by the learned potential": 132, "constitutions ranked by DFT": 1, "forms that DFT began to relax": 3}, "its_clusters_with_outer_waters": [{"hydrogen_bonds_given_to_the_outer_waters": 1, "hydrogen_bonds_taken_from_them": 2, "ωB97M-V_charge_on_them_e": 0.03, "ωB97M-V_chemical_potential_less_that_with_no_outer_waters_kJ_per_mol": 9.3}, {"hydrogen_bonds_given_to_the_outer_waters": 1, "hydrogen_bonds_taken_from_them": 3, "ωB97M-V_charge_on_them_e": -0.03, "ωB97M-V_chemical_potential_less_that_with_no_outer_waters_kJ_per_mol": 13.1}, {"hydrogen_bonds_given_to_the_outer_waters": 1, "hydrogen_bonds_taken_from_them": 2, "ωB97M-V_charge_on_them_e": 0.03, "ωB97M-V_chemical_potential_less_that_with_no_outer_waters_kJ_per_mol": 9.5}]}, {"species": "[RuO₂(C₂H₃O₂)(OH)(H₂O)]", "spin": "triplet", "spins_tried": ["triplet", "singlet"], "ωB97M-V_⟨S²⟩": 2.011, "coordination_number": 5, "shape": "trigonal bipyramidal", "opposite_each_other": ["H₂O and carboxyl O of C₂H₃O₂"], "bonds_to_the_centre": [{"donor": "carboxyl O of C₂H₃O₂", "B3LYP-D4_lengths_Å": [2.013], "ωB97M-V_bond_orders": [0.43]}, {"donor": "O", "B3LYP-D4_lengths_Å": [1.713, 1.716], "ωB97M-V_bond_orders": [1.48, 1.46]}, {"donor": "OH", "B3LYP-D4_lengths_Å": [1.844], "ωB97M-V_bond_orders": [0.77]}, {"donor": "H₂O", "B3LYP-D4_lengths_Å": [2.131], "ωB97M-V_bond_orders": [0.27]}], "ωB97M-V_charges_e": {"Ru": 1.78, "C₂H₃O₂": -0.51, "O, on average": -0.53, "OH": -0.41, "H₂O": 0.21}, "ωB97M-V_spin_on_the_centre": 0.89, "most_positive_proton": {"on": "O", "ωB97M-V_charge_e": 0.452, "B3LYP-D4_bond_length_Å": 0.975}, "ωB97M-V_levels_eV": {"highest filled": -10.297, "lowest empty": -2.124}, "ωB97M-V_dipole_D": 4.77, "ωB97M-V_SMD_solvation_energy_kJ_per_mol": -83.5, "B3LYP-D4_zero_point_energy_kJ_per_mol": 251.4, "symmetry_number": 1, "searched": {"relaxations by the learned potential": 352, "constitutions ranked by DFT": 35, "forms that DFT began to relax": 18}, "other_forms": [{"form": "[RuO₂(C₂H₃O₂)(OH)(H₂O)]", "spin": "singlet", "shape": "trigonal bipyramidal", "donors": {"carboxyl O of C₂H₃O₂": 1, "O": 2, "OH": 1, "H₂O": 1}, "free_energy_above_it_with_no_outer_waters_kJ_per_mol": {"ωB97M-V": -6.6, "PBE0-D3(BJ)": 3.9, "r²SCAN-D4": -2.3, "LC-ωPBE-D3(BJ)": 7.2}}, {"form": "[RuO(C₂H₃O₂)(OH)₃(H₂O)]", "spin": "singlet", "shape": "octahedral", "donors": {"carboxyl O of C₂H₃O₂": 1, "OH": 3, "H₂O": 1, "O": 1}, "free_energy_above_it_with_no_outer_waters_kJ_per_mol": {"ωB97M-V": 23.5, "PBE0-D3(BJ)": 34.0, "r²SCAN-D4": 18.4, "LC-ωPBE-D3(BJ)": 39.7}}], "B3LYP-D4_harmonic_wavenumbers_cm⁻¹": "3 54 75 88 155 179 229 237 243 255 294 304 323 384 554 608 638 676 708 785 847 858 906 950 1020 1044 1217 1323 1383 1404 1420 1585 1614 2854 3050 3135 3174 3690 3763", "B3LYP-D4_atoms_Å": "Ru 0.000 0.000 0.000; O -1.874 2.681 0.425; C -2.395 1.623 0.815; C -3.758 1.586 1.448; O -1.820 0.455 0.728; H -3.649 1.286 2.503; H -4.235 2.571 1.391; H -4.381 0.828 0.951; O -0.679 -1.077 -1.147; O 0.371 1.763 -0.393; O 0.453 -0.754 1.473; O 1.939 -0.373 -0.801; H 2.392 0.458 -1.040; H -0.437 2.324 -0.137; H 2.533 -0.833 -0.178", "forms_compared_with_outer_waters": {"about": "Each is from its own search, and as DFT left it. Their free energies are by ωB97M-V and the learned potential's vibrations, and are unsure by about 10 kJ/mol. ", "forms": [{"form": "[RuO₂(C₂H₃O₂)(OH)(H₂O)]", "spin": "triplet", "shape": "trigonal bipyramidal", "donors": {"carboxyl O of C₂H₃O₂": 1, "O": 2, "OH": 1, "H₂O": 1}, "free_energy_kJ_per_mol": 0}, {"form": "[RuO₂(C₂H₃O₂)(OH)(H₂O)]", "spin": "singlet", "shape": "trigonal bipyramidal", "donors": {"carboxyl O of C₂H₃O₂": 1, "O": 2, "OH": 1, "H₂O": 1}, "free_energy_kJ_per_mol": 12}, {"form": "[RuO₂(C₂H₃O₂)(OH)(H₂O)₂]", "spin": "singlet", "shape": "octahedral", "donors": {"carboxyl O of C₂H₃O₂": 1, "O": 2, "OH": 1, "H₂O": 2}, "free_energy_kJ_per_mol": 27}]}, "its_clusters_with_outer_waters": [{"hydrogen_bonds_given_to_the_outer_waters": 3, "hydrogen_bonds_taken_from_them": 3, "ωB97M-V_charge_on_them_e": 0.2, "B3LYP-D4_bonds_to_the_centre_Å": {"carboxyl O of C₂H₃O₂": [2.025], "O": [1.712, 1.714], "OH": [1.858], "H₂O": [2.068]}, "ωB97M-V_chemical_potential_less_that_with_no_outer_waters_kJ_per_mol": -23.0}], "the_first_cluster's_B3LYP-D4_atoms_Å": "Ru 0.000 0.000 0.000; O -1.715 2.582 -0.293; C -2.443 1.598 -0.097; C -3.945 1.695 -0.109; O -1.985 0.391 0.092; H -4.392 1.013 0.627; H -4.264 2.729 0.073; H -4.292 1.386 -1.110; O -0.292 -1.625 0.454; O -0.032 0.503 -1.788; O 0.383 1.016 1.326; O 2.013 -0.360 -0.304; H 2.166 -0.942 -1.130; H -0.950 0.549 -2.194; H 2.474 0.535 -0.482; O 2.451 -1.838 -2.378; H 3.128 -1.365 -2.923; H 1.655 -1.919 -2.955; O 0.207 -2.091 -3.997; H 0.271 -2.894 -4.537; H -0.574 -2.234 -3.401; O -1.971 -2.254 -2.351; H -1.639 -2.247 -1.439; H -2.264 -1.333 -2.516; O 0.378 5.698 -1.954; H -0.268 5.085 -2.388; H 1.061 5.858 -2.622; O -1.325 3.765 -2.914; H -1.535 3.344 -2.057; H -0.626 3.192 -3.301; O -0.577 0.208 -5.272; H -0.764 0.086 -6.215; H -0.253 -0.666 -4.937; O 0.978 3.640 -0.157; H 0.852 4.396 -0.775; H 0.125 3.163 -0.170; O 0.799 2.126 -3.816; H 0.693 1.600 -2.992; H 0.408 1.533 -4.497; O 3.065 1.970 -0.723; H 3.269 2.071 -1.681; H 2.315 2.596 -0.548; O 4.360 -0.452 -3.772; H 4.405 -0.674 -4.715; H 4.080 0.496 -3.743; O -2.298 0.422 -3.151; H -1.863 0.454 -4.036; H -2.908 1.175 -3.108; O 3.482 2.123 -3.477; H 2.528 2.194 -3.744; H 3.936 2.877 -3.882"}], "notes_on_the_results": {"doubts": ["[RuO(OH)₄]: In a cluster with outer waters: It has an imaginary wavenumber of 113i cm⁻¹, which was counted as real, so it may not be a minimum."]}, "run_times": ["a search by a learned potential (OrbMol-v2, with a cheap continuum), with single points by B3LYP-D4 in C-PCM water in PySCF, 4 runs (3 to 13 atoms): 18 to 160 s each on 8 vCPUs (AMD EPYC).", "relaxation of the likeliest forms by B3LYP-D4 in C-PCM water, in PySCF, 6 runs (10 to 18 atoms): 38 to 946 s each on 8 vCPUs (AMD EPYC, Intel Xeon).", "a search by a learned potential (OrbMol-v2, with a cheap continuum), with single points and forces by B3LYP-D4 in C-PCM water in PySCF, 5 runs (13 to 18 atoms): 103 to 940 s each on 8 vCPUs (AMD EPYC, Intel Xeon).", "relaxation of the likeliest forms by B3LYP-D4 in C-PCM water, in PySCF, 3 runs (3 to 10 atoms): 17 to 259 s each on 4 vCPUs (AMD EPYC, Intel Xeon).", "vibrations by B3LYP-D4 in C-PCM water, in PySCF, 4 runs (3 to 10 atoms): 5 to 292 s each on 4 vCPUs (AMD EPYC).", "def2-TZVPD single points in PySCF, in four functionals in SMD water, and in ωB97M-V also in C-PCM and a vacuum, 17 runs (3 to 18 atoms): 11 to 729 s each on 4 vCPUs (AMD EPYC, Intel Xeon).", "a search for forms with more bound waters by a learned potential (OrbMol-v2, with a cheap continuum), with single points by B3LYP-D4 in C-PCM water in PySCF, 2 runs (13 to 18 atoms): 35 to 37 s each on 8 vCPUs (Intel Xeon).", "a search of outer waters by a learned potential (OrbMol-v2, with a cheap continuum), 12 runs (44 to 54 atoms): 580 to 1,074 s each on 32 vCPUs (AMD EPYC, Intel Xeon).", "relaxation with outer waters by B3LYP-D4 in C-PCM water, in PySCF, 21 runs (44 to 54 atoms): 288 to 2,130 s each on 16 vCPUs (AMD EPYC, Intel Xeon).", "a search of outer waters by a learned potential (OrbMol-v2, with a cheap continuum), with a closed-shell stand-in for the centre, 9 runs (46 to 54 atoms): 616 to 1,480 s each on 32 vCPUs (AMD EPYC, Intel Xeon).", "def2-TZVPD single points in PySCF, in three functionals in SMD water, 8 runs (46 to 51 atoms): 940 to 2,928 s each on 16 vCPUs (AMD EPYC, Intel Xeon).", "vibrations with outer waters by B3LYP-D4 in C-PCM water, in PySCF, 12 runs (44 to 51 atoms): 1,044 to 2,063 s each on 32 vCPUs (AMD EPYC, Intel Xeon).", "def2-TZVPD single points in PySCF, in three functionals in SMD water, 3 runs (44 atoms): 1,020 to 1,484 s each on 8 vCPUs (AMD EPYC, Intel Xeon).", "vibrations by B3LYP-D4 in C-PCM water, in PySCF, 3 runs (15 to 18 atoms): 270 to 307 s each on 16 vCPUs (AMD EPYC, Intel Xeon).", "def2-TZVPD single points in PySCF, in three functionals in SMD water (54 atoms): 1,404 s on 32 vCPUs (AMD EPYC)."]}